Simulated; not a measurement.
{"formula": "Co3NiSi8", "space_group": "Pm-3m", "property": "core-level shift in X-ray photoemission", "of": {"line": "Ni 2p", "reference": "NiAl, in space group 221"}, "method": {"name": "r²SCAN without spin–orbit coupling, with a core electron lifted to the Fermi level on one atom in a supercell of 48 atoms, and the valence electrons relaxed (ΔSCF). Our own script subtracts the reference crystal's result", "program": "VASP 6.6.1", "known_error": "In our tests on 43 lines of metals it missed the measured shifts by 0.3 eV on average, and Pd's and Pt's in intermetallics were about 0.6 too high."}, "notes": ["A positive shift is a higher binding energy than the reference's. The initial-state part is from the level's depth in the ground state, and the screening part is positive where the hole is screened less well than in the reference. Satellites, vibrations and surfaces are left out.", "The level's depth is from the crystal's own cell, and the screening part from two runs of the supercell with the same settings, with the hole and without. There the hole's atom is a species of its own, and the others may have softer PAW files.", "The reference was calculated at its measured structure."], "structure": {"cell": {"a": 5.324}, "sites": [["Co", "3c", 0, 0.5, 0.5], ["Ni", "1a", 0, 0, 0], ["Si", "8g", 0.2521, 0.2521, 0.2521]], "relaxed_in": "r²SCAN", "starting_structure": "an ordered model of a disordered alloy, made by putting other elements into a structure from the Materials Project or the Crystallography Open Database and relaxing it with the learned potential PET-OMat"}, "values": {"binding_energy_from_the_fermi_level_eV": 853.84, "binding_energy_shift_eV": 1.04, "initial_state_part_eV": 0.86, "screening_part_eV": 0.18, "counted_from": "the Fermi level", "reference_counted_from": "the Fermi level"}, "ground_state": {"method": "r²SCAN", "program": "our DFT code", "energy_above_hull_meV_per_atom": 0, "magnetic_order": "none"}, "run_times": {"this_property": ["VASP, r²SCAN ground state with its core levels, 2 runs: 33 s (2 atoms, 8,788 k-points) and 71 s (12 atoms, 686 k-points) on 16 vCPUs.", "VASP, r²SCAN ΔSCF core-level binding energy from a ground state and a core-hole run, 2 runs: 3.7 min (32 atoms, 4×4×4 k-mesh) and 7.6 min (48 atoms, 32 k-points) on 16 vCPUs (AMD EPYC).", "Together these used 3.5 vCPU-hours.", "Its runs, timed or not, include those on its reference."]}}